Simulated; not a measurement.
{"formula": "ScTlPo2", "space_group": "R-3m", "property": "relaxed structure and formation energy", "method": {"name": "r²SCAN+rVV10", "program": "our DFT code", "known_error": "On compounds with a large volume per atom in our tests, it missed measured formation enthalpies by 0.06 eV per atom and volumes by 1.7% on average."}, "notes": ["A learned potential took the relaxation's first steps, and DFT finished it. No distortion of lower symmetry was looked for, except any that an order of spins or orbitals brings, so the crystal may be unstable against one.", "The hull is built from a list of measured and predicted phases of these elements, in the same method. Most of those were relaxed by a learned potential and then loosely by DFT, which in a few left the potential's cell as it was.", "In our tests the cohesive energies of 22 transition metals missed by 0.4 eV per atom on average, and a compound carries its elements' errors in proportion.", "Without spin–orbit coupling, which lowers free atoms of Tl, Pb, Bi and Po, the cohesive energy is too high.", "The density takes Po's mass number as 209.", "Nearly all the compounds of Po from which the hull is built are copies of like elements' compounds, so a missing competing phase is likelier than usual.", "Polonium has no stable isotope, so this crystal is radioactive."], "caution": "Some of these results are doubtful; see the notes after them.", "structure": {"cell": {"a": 4.334, "c": 24.534}, "sites": [["Sc", "3a", 0, 0, 0], ["Tl", "3b", 0, 0, 0.5], ["Po", "6c", 0, 0, 0.2637]], "relaxed_in": "r²SCAN+rVV10", "before_relaxation": {"source": "a guess, made by putting other elements into another crystal's structure, with its cell estimated from like compounds, by learned potentials and a fit to DFT's volumes", "space_group": "R-3m", "cell": {"a": 4.377, "c": 25.103}, "sites": [["Sc", "3a", 0, 0, 0], ["Tl", "3b", 0, 0, 0.5], ["Po", "6c", 0, 0, 0.265]]}}, "values": {"formation_energy_eV_per_atom": -0.826, "energy_above_hull_meV_per_atom": 0, "cohesive_energy_eV_per_atom": 3.69, "band_gap_eV": 0.0, "states_at_fermi_level_per_eV_per_atom": 0.016, "unenhanced_sommerfeld_coefficient_mJ_per_K2_per_mol_of_atoms": 0.04, "density_g_per_cm3": 8.33, "volume_Å3_per_atom": 33.25, "magnetic_order": "none", "formation_energy_with_spin_orbit_eV_per_atom": -0.707, "band_gap_with_spin_orbit_eV": 0.0, "states_at_fermi_level_with_spin_orbit_per_eV_per_atom": null, "dimensions_of_bonding": 3, "is_polar": false, "nearest_neighbours_Å": {"Sc–Po": 3.03, "Tl–Po": 3.45}, "neighbours": {"Sc": "6 Po at 3.03 Å [octahedron]", "Tl": "6 Po at 3.45 Å [octahedron, angles 78 to 102°]", "Po": "3 Sc at 3.03 Å and 3 Tl at 3.45 Å"}, "lowest_mixture_of_other_formulas": [{"formula": "Sc2Po3", "space_group": "P-1", "share_of_atoms": 0.625, "formation_energy_eV_per_atom": -1.115, "structure_is_by_analogy": true}, {"formula": "Tl2Po", "space_group": "P31m", "share_of_atoms": 0.375, "formation_energy_eV_per_atom": -0.234, "structure_is_by_analogy": true}], "energy_above_that_mixture_meV_per_atom": -42}, "notes_on_the_results": {"notes": ["The values with spin–orbit coupling rest on a further run, with no atom moved. All the others leave it out. In our tests on six compounds, our DFT code and VASP differed by 0.01 eV per atom on average in the coupling's effect on the formation energy. The states vary steeply with energy near the Fermi level, so their average can be far from the density at that level itself.", "The states at the Fermi level are averaged over about 0.1 eV. The mesh of k-points doesn't resolve so few, so they and the Sommerfeld coefficient are only rough.", "The formation energy is relative to hcp Sc (ferromagnetic in r²SCAN+rVV10, unlike the real metal; the moments lower that metal by about 40 meV per Sc atom), hcp Tl and simple cubic Po.", "Another structure of this formula, one built by analogy with a form of TlScS₂, in space group P6_3/mmc, lies 5 meV per atom above the crystal, which counts as a tie, and has nearly the same volume.", "The relaxed crystal is itself among the listed phases, one built by analogy with a form of TlScTe₂.", "No moments survive from a start with parallel spins.", "Any gap is under 0.05 eV, as the valence and conduction bands touch or nearly do.", "With spin–orbit coupling it has no gap, as the valence and conduction bands overlap by at least 0.40 eV.", "Its bands, in r²SCAN+rVV10, touch or overlap only slightly, and that functional can close a real gap.", "No value is given for the states at the Fermi level with spin–orbit coupling, since the states vary too steeply with energy there for an average to describe them."]}, "run_times": {"relaxation_and_ground_state": ["The learned potential PET-MAD, first guess at the structure, which DFT may not use (4 atoms): 11 s on 4 vCPUs (Intel Xeon).", "Our DFT code, r²SCAN+rVV10 single point, 3 runs (4 atoms): from 9 s (256 k-points, light settings) to 25 s (81 k-points, spin-polarised) on 4 vCPUs (Intel Xeon), summing to 57 s.", "Our DFT code, r²SCAN+rVV10 relaxation, 2 runs (4 atoms): 1.8 min (338 k-points, 7 steps) and 3.0 min (196 k-points, 15 steps) on 4 vCPUs (Intel Xeon).", "Our DFT code, r²SCAN+rVV10 relaxation (4 atoms, 1,728 k-points, 6 steps): 57 s on 16 vCPUs (Intel Xeon).", "Our DFT code, r²SCAN+rVV10 single point with band energies, 2 runs (4 atoms, 196 k-points): 20 s (bands at 19 k-points) and 28 s (bands at 100 k-points) on 4 vCPUs (Intel Xeon).", "Our DFT code, r²SCAN+rVV10 single point with band energies (4 atoms, 196 k-points, bands at 612 k-points): 8 s on 16 vCPUs (AMD EPYC).", "Our DFT code, r²SCAN+rVV10 single point with density of states (4 atoms, 1,323 k-points): 7 s on 16 vCPUs (AMD EPYC).", "Our DFT code, r²SCAN+rVV10+SOC single point with density of states (4 atoms, 1,323 k-points): 70 s on 16 vCPUs (Intel Xeon).", "Our DFT code, r²SCAN+rVV10+SOC single point with band energies (4 atoms, 1,323 k-points, bands at 9 k-points): 22 s on 16 vCPUs (AMD EPYC).", "Together these used 71 vCPU-minutes."]}}